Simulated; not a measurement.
{"formula": "PtRh5Se8", "space_group": "F-43m", "property": "Bader charges", "method": {"name": "r²SCAN, with Bader's analysis of the density", "program": "our DFT code", "known_error": "In our tests on over 100 crystals, our DFT code's and VASP's mean charges of an element differed by 0.01 e in the median, and by about 0.3 e at most, in perchlorates, where our DFT code's match a calculation with all the electrons."}, "notes": ["Sites are numbered by element in the order of the structure's list, and are given only where an element's atoms differ by 0.05 e or more.", "A Bader charge is not an oxidation state: in a salt it's usually smaller, and in an alloy it also counts how the atoms share the space.", "Our own script averages the atoms' charges, and gives any maximum of the density on a bond between two like atoms of a non-metal or metalloid to those atoms.", "Electrons between the atoms, as in an electride, count as an atom's unless the density has a maximum there.", "The values leave out spin–orbit coupling."], "structure": {"cell": {"a": 10.339}, "sites": [["Pt", "4a", 0, 0, 0], ["Rh", "4c", 0.25, 0.25, 0.25], ["Rh", "16e", 0.6252, 0.6252, 0.6252], ["Se", "16e", 0.3835, 0.3835, 0.3835], ["Se", "16e", 0.8646, 0.8646, 0.8646]], "relaxed_in": "r²SCAN", "starting_structure": "a calculated one from the Alexandria database"}, "values": {"mean_charges_e": {"Pt": -0.07, "Rh": 0.27, "Se": -0.16}, "charges_of_unlike_sites_e": {"Rh1": 0.18, "Rh2": 0.3, "Se1": -0.2, "Se2": -0.12}, "mean_basin_volumes_Å3": {"Pt": 24.4, "Rh": 16.5, "Se": 21.2}}, "ground_state": {"method": "r²SCAN", "program": "our DFT code", "energy_above_hull_meV_per_atom": 47, "magnetic_order": "none"}, "run_times": {"this_property": ["Our DFT code, r²SCAN single point with Bader charges (14 atoms, 432 k-points): 24 s on 4 vCPUs (AMD EPYC)."]}}